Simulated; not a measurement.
{"material": "amorphous La₀.₈Be₀.₂O₁.₄ on 4H-SiC", "family": "amorphous insulators on GaN and silicon carbide", "design": {"channel": "4H-SiC", "host": "La", "guest": "Be", "share": 0.2, "nitrogen": 0}, "what": "one cell of amorphous La₀.₈Be₀.₂O₁.₄", "formula": "Be8La32O56", "method": "Quenched from the melt with the learned potential PET-MAD, which also gave the vibrations, and relaxed with its cell in r²SCAN (our DFT code). The gap with vibrations is from one snapshot, so its difference from the gap at rest is noisy. A gap is at Γ. It passes over one filled level for every 20 anions, and up to as many empty ones that are spread over fewer than ten atoms. The optical permittivity is from r²SCAN in VASP.", "check_against_measurements": {"summary": "Barriers for holes were compared with 18 photoemission values from three groups, mostly of simple oxides on GaN. A change of insulator within one group's values was 0.63 eV off, against 1.03 eV for predicting no change, but among the metal oxides alone it was hardly better than predicting no change. Barriers for electrons failed the same check (1.6 eV off, no better than no change), and oxynitrides, the interface's own dipole and the other properties are unchecked.", "properties": {"barrier for holes": {"bar": "missed, with an error in a change of 0.63 eV, where 0.5 was allowed and predicting no change gives 1.03", "least_change_taken_as_resolved": "0.65 eV"}}, "failed": {"barrier for electrons": "an error in a change of 1.63 eV, against a bar of 0.50 and 1.60 for predicting no change"}}, "known_limit": "Against 12 measured cases on GaN and SiC, ten of this method's conduction edges were within about 0.8 eV, as often high as low. MgO's was about 3 eV too low, and that of an oxide of Al and Ti 1.5 eV too high. So a change in the barrier for electrons between insulators was no better than predicting none.", "caveats": ["By our own rule, a cell is partly crystallised if its cations' strongest Bragg peak is over half a perfect crystal's. Glassy ones have 0.15 to 0.4 of it, and some lie between.", "The hybrid's gaps of these glasses can miss those of real films by about 2 eV either way. Silica's is 9.9 eV against a measured 8.9 (Afanas'ev and Stesmans, 2000), and MgO's barriers on GaN are 2.3 eV for holes and 0.1 for electrons, against a measured 1.2 and 2.8 (Supardan and colleagues, 2019)."], "quench_ps": 13.8, "partly_crystallised": false, "density_g_cm3": 5.879, "optical_permittivity_zz": 4.156, "gap_ev": {"r2scan": 3.95, "hse06": 4.977, "dielectric_dependent_pbe0": 5.637, "dielectric_dependent_pbe0_with_vibrations": 5.346}, "cations": {"Be": {"anions_around": 3.625, "median_bond_angstrom": 1.644}, "La": {"anions_around": 6.5, "median_bond_angstrom": 2.483}}, "largest_force_left_ev_angstrom": 0.563, "structure_from_learned_potential": {"lattice_angstrom": [[11.607, 0.0, 0.0], [0.0, 11.607, 0.0], [0.0, 0.0, 11.607]], "sites_fractional": [["La", 0.0581, 0.7655, 0.8816], ["La", 0.7754, 0.248, 0.274], ["O", 0.615, 0.6985, 0.891], ["Be", 0.3377, 0.2668, 0.1228], ["O", 0.2901, 0.0997, 0.7671], ["O", 0.4486, 0.9945, 0.1593], ["O", 0.7836, 0.5497, 0.0199], ["La", 0.5454, 0.5306, 0.9944], ["O", 0.405, 0.5109, 0.8412], ["La", 0.495, 0.0674, 0.7659], ["O", 0.5138, 0.921, 0.8935], ["O", 0.9456, 0.1547, 0.6915], ["La", 0.973, 0.0225, 0.0699], ["La", 0.4661, 0.738, 0.7588], ["O", 0.5662, 0.4164, 0.4978], ["O", 0.8041, 0.9632, 0.9427], ["O", 0.434, 0.3515, 0.0792], ["O", 0.7213, 0.4464, 0.2992], ["O", 0.7318, 0.3929, 0.7624], ["La", 0.4761, 0.776, 0.2101], ["Be", 0.4561, 0.3527, 0.5236], ["O", 0.8459, 0.9136, 0.5259], ["La", 0.6359, 0.0374, 0.046], ["O", 0.1616, 0.9611, 0.1332], ["La", 0.6605, 0.5857, 0.4442], ["O", 0.3377, 0.0308, 0.4352], ["La", 0.1223, 0.7466, 0.1893], ["O", 0.9591, 0.1991, 0.9744], ["O", 0.1225, 0.3047, 0.4636], ["La", 0.7563, 0.6059, 0.7393], ["Be", 0.2936, 0.7168, 0.9467], ["La", 0.7952, 0.9002, 0.3133], ["La", 0.7822, 0.7594, 0.0062], ["La", 0.6713, 0.2503, 0.5829], ["O", 0.3219, 0.2533, 0.2538], ["O", 0.1877, 0.6809, 0.0152], ["O", 0.4445, 0.9025, 0.641], ["La", 0.1101, 0.2933, 0.2498], ["O", 0.2253, 0.3323, 0.7323], ["O", 0.0626, 0.9798, 0.8711], ["O", 0.2597, 0.7493, 0.8153], ["La", 0.2035, 0.9222, 0.6768], ["La", 0.1724, 0.9775, 0.3452], ["La", 0.9674, 0.4037, 0.5998], ["O", 0.3314, 0.4002, 0.516], ["O", 0.8606, 0.5755, 0.572], ["O", 0.9692, 0.8015, 0.0659], ["La", 0.8537, 0.3675, 0.945], ["O", 0.4815, 0.6368, 0.376], ["O", 0.6076, 0.2118, 0.1626], ["O", 0.289, 0.8039, 0.2815], ["O", 0.986, 0.4032, 0.8025], ["O", 0.1264, 0.5276, 0.5209], ["La", 0.3171, 0.0174, 0.0218], ["La", 0.6429, 0.9135, 0.5525], ["La", 0.2574, 0.5305, 0.692], ["O", 0.2497, 0.2167, 0.0328], ["O", 0.759, 0.7064, 0.2992], ["O", 0.4706, 0.2181, 0.5224], ["O", 0.0169, 0.1315, 0.2991], ["O", 0.029, 0.8315, 0.6869], ["Be", 0.2063, 0.416, 0.4615], ["La", 0.8601, 0.5474, 0.2154], ["La", 0.3764, 0.7853, 0.4689], ["La", 0.4179, 0.4563, 0.2927], ["La", 0.9427, 0.1083, 0.4933], ["O", 0.6156, 0.8352, 0.079], ["O", 0.6928, 0.1115, 0.4172], ["O", 0.4132, 0.7503, 0.9925], ["O", 0.2105, 0.4722, 0.3282], ["O", 0.4721, 0.5789, 0.1581], ["O", 0.9296, 0.3619, 0.1779], ["O", 0.629, 0.3363, 0.9576], ["O", 0.564, 0.8938, 0.3717], ["O", 0.5354, 0.2731, 0.7529], ["La", 0.4902, 0.0979, 0.3322], ["Be", 0.5347, 0.8096, 0.9681], ["Be", 0.1197, 0.55, 0.3872], ["La", 0.8734, 0.969, 0.7591], ["O", 0.8493, 0.2903, 0.484], ["O", 0.1813, 0.819, 0.502], ["O", 0.6385, 0.7173, 0.6207], ["O", 0.1248, 0.0556, 0.5447], ["O", 0.9937, 0.8678, 0.3322], ["O", 0.3761, 0.648, 0.6094], ["La", 0.0864, 0.1989, 0.8254], ["Be", 0.5441, 0.2655, 0.0511], ["O", 0.4843, 0.1555, 0.9665], ["Be", 0.6292, 0.3334, 0.8228], ["La", 0.3699, 0.3108, 0.8744], ["La", 0.9893, 0.7506, 0.5061], ["La", 0.2716, 0.1959, 0.5631], ["O", 0.0287, 0.6179, 0.327], ["O", 0.8626, 0.7437, 0.8245], ["O", 0.6835, 0.059, 0.6848], ["O", 0.7969, 0.0427, 0.1788]]}, "structure_after_r2scan": {"lattice_angstrom": [[11.502, 0.426, -0.436], [0.426, 11.169, -0.448], [-0.436, -0.448, 11.951]], "sites_fractional": [["La", 0.0854, 0.7497, 0.8743], ["La", 0.8186, 0.2411, 0.2884], ["O", 0.6382, 0.7078, 0.8969], ["Be", 0.3557, 0.2768, 0.0948], ["O", 0.2784, 0.0763, 0.818], ["O", 0.4625, 0.9792, 0.1633], ["O", 0.7924, 0.5337, 0.0026], ["La", 0.5748, 0.537, 0.9792], ["O", 0.394, 0.5786, 0.8344], ["La", 0.4761, 0.098, 0.7975], ["O", 0.5174, 0.9229, 0.9189], ["O", 0.8986, 0.1631, 0.7094], ["La", 0.9674, 0.0287, 0.0799], ["La", 0.4817, 0.7621, 0.7637], ["O", 0.5668, 0.4012, 0.4771], ["O", 0.7956, 0.9617, 0.9667], ["O", 0.4401, 0.3922, 0.065], ["O", 0.7266, 0.4385, 0.3216], ["O", 0.6671, 0.4012, 0.7571], ["La", 0.4909, 0.7618, 0.2129], ["Be", 0.4539, 0.3501, 0.5036], ["O", 0.8525, 0.8999, 0.5956], ["La", 0.6278, 0.0454, 0.0675], ["O", 0.1701, 0.034, 0.1251], ["La", 0.6645, 0.5886, 0.4674], ["O", 0.2997, 0.0328, 0.4076], ["La", 0.1615, 0.64, 0.1618], ["O", 0.9549, 0.1767, 0.9581], ["O", 0.1502, 0.2903, 0.432], ["La", 0.7801, 0.5979, 0.7491], ["Be", 0.3354, 0.682, 0.9271], ["La", 0.7556, 0.9035, 0.3136], ["La", 0.8166, 0.7565, 0.0113], ["La", 0.6807, 0.2495, 0.5882], ["O", 0.3647, 0.2546, 0.2246], ["O", 0.2274, 0.6091, 0.9756], ["O", 0.4385, 0.9371, 0.6483], ["La", 0.1347, 0.2684, 0.2162], ["O", 0.1796, 0.3533, 0.7162], ["O", 0.0573, 0.9554, 0.8284], ["O", 0.284, 0.803, 0.8652], ["La", 0.2104, 0.8997, 0.6825], ["La", 0.1336, 0.9507, 0.315], ["La", 0.9865, 0.3984, 0.5935], ["O", 0.33, 0.4103, 0.5055], ["O", 0.8575, 0.5674, 0.574], ["O", 0.0203, 0.786, 0.073], ["La", 0.8314, 0.3399, 0.9074], ["O", 0.4801, 0.6323, 0.3633], ["O", 0.6227, 0.2544, 0.1572], ["O", 0.2754, 0.7781, 0.2504], ["O", 0.9236, 0.4358, 0.7781], ["O", 0.1079, 0.5259, 0.4849], ["La", 0.3208, 0.9953, 0.0098], ["La", 0.6354, 0.9256, 0.5679], ["La", 0.2554, 0.5538, 0.6495], ["O", 0.2281, 0.2924, 0.0326], ["O", 0.7733, 0.7053, 0.3646], ["O", 0.4717, 0.2117, 0.5192], ["O", 0.0103, 0.1271, 0.2797], ["O", 0.1059, 0.7073, 0.6815], ["Be", 0.2097, 0.4132, 0.4277], ["La", 0.8235, 0.5442, 0.214], ["La", 0.3657, 0.7975, 0.4511], ["La", 0.517, 0.4226, 0.261], ["La", 0.9369, 0.0697, 0.5233], ["O", 0.6484, 0.8263, 0.1035], ["O", 0.7133, 0.0742, 0.4455], ["O", 0.4475, 0.7278, 0.0131], ["O", 0.1948, 0.468, 0.3011], ["O", 0.6012, 0.5727, 0.1643], ["O", 0.9335, 0.3616, 0.1948], ["O", 0.6229, 0.3079, 0.9374], ["O", 0.5411, 0.8907, 0.386], ["O", 0.4518, 0.3053, 0.774], ["La", 0.456, 0.0964, 0.3316], ["Be", 0.5602, 0.8034, 0.9875], ["Be", 0.0951, 0.5419, 0.3559], ["La", 0.8496, 0.9828, 0.7872], ["O", 0.8582, 0.2722, 0.4944], ["O", 0.1617, 0.8407, 0.4855], ["O", 0.6321, 0.724, 0.6332], ["O", 0.1203, 0.0892, 0.619], ["O", 0.9447, 0.905, 0.3787], ["O", 0.3485, 0.7102, 0.6143], ["La", 0.0885, 0.1733, 0.8114], ["Be", 0.5433, 0.2822, 0.0393], ["O", 0.4524, 0.1741, 0.0034], ["Be", 0.5758, 0.3364, 0.8139], ["La", 0.2988, 0.3989, 0.8943], ["La", 0.9759, 0.7324, 0.4971], ["La", 0.2701, 0.202, 0.5621], ["O", 0.0132, 0.6305, 0.2952], ["O", 0.8805, 0.7531, 0.8341], ["O", 0.657, 0.0816, 0.706], ["O", 0.7957, 0.0428, 0.1918]]}, "run_times": ["r²SCAN and HSE06 on the channel's crystal in our DFT code (8 atoms): 8 s on 16 vCPUs (Intel Xeon).", "melt, quench and vibrations of the glass with PET-MAD, 6 runs (96 atoms): 1,559 to 2,398 s each on 4 vCPUs (AMD EPYC).", "r²SCAN relaxation of the glass in our DFT code, 6 runs (96 atoms): 263 to 1,312 s each on 16 vCPUs (Intel Xeon).", "levels of the glass in our DFT code, once with HSE06 and twice with dielectric-dependent PBE0, 6 runs (96 atoms): 370 to 572 s each on 16 vCPUs (Intel Xeon).", "melt and quench of the insulator on the channel with PET-MAD, 10 runs (276 atoms): 1,299 to 2,376 s each on 16 vCPUs (AMD EPYC).", "r²SCAN relaxation of the stack in our DFT code, 10 runs (372 atoms): 237 to 580 s each on 16 vCPUs (Intel Xeon)."]}